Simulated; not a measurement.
{"formula": "Co2Ni5Cu", "space_group": "Immm", "property": "orbital make-up of the electronic states", "method": {"name": "r²SCAN, with Löwdin's projections of the states", "program": "our DFT code", "known_error": "In our tests on 61 crystals, our DFT code and VASP agreed within 0.05 eV on a centre and 1 point on a share nine times in ten, but another choice of orbitals often changes a share by 10 to 60% of itself, and typically moves a centre by 0.1 eV, or by 0.3 for an early metal's d and 0.7 for a metal's p."}, "notes": ["Our DFT code projects the states on free atoms' orbitals, made orthogonal by Löwdin's method, and our own script averages over energy, so counts and shares are approximate.", "A shell's centre is the mean energy of the middle 80% of its filled states, over all its element's atoms, and its marks are the means around their 10% and 90% points. Its count includes its share of the bonds, so a formally empty shell has one too.", "Energies are from the Fermi level, and states are counted down to −12 eV. A shell may have gaps between its marks, so its centre is a mean and needn't be a level. Weight in a distant band can pull a mark far out, and the centre too.", "Densities of states are of both spins, and are converged to about 5%, except beside narrow peaks and in dips. Those at the Fermi level are averaged over about 0.1 eV, so beside a steep edge they take in its tail.", "The rest of the states lies in shells that aren't named, such as most elements' outer s, or in no orbital, as between the atoms. Most metals' empty p shells aren't projected on, so their neighbours' counts and shares take in part of that weight.", "The remaining notes are on the crystal's structure and ground state.", "r²SCAN puts the magnetic metals Cr, Fe and Co too low in energy beside many of their compounds, so one that has been made can seem unstable, most of all where that element is among its competing phases.", "r²SCAN can give a metal moments that are too large, or that the real one lacks, and can choose the wrong order."], "values": {"filled_shells": {"Co 3d": {"electrons_per_atom": 7.7, "centre_eV": -2.99, "lower_mark_eV": -5.0, "upper_mark_eV": -0.8}, "Ni 3d": {"electrons_per_atom": 8.8, "centre_eV": -2.26, "lower_mark_eV": -4.3, "upper_mark_eV": -0.7}, "Cu 3d": {"electrons_per_atom": 9.8, "centre_eV": -2.9, "lower_mark_eV": -4.4, "upper_mark_eV": -1.5}}, "states_at_the_fermi_level_per_eV_per_atom": 0.87, "mean_states_per_eV_per_atom_in_ranges_from_the_fermi_level": {"−1.5 to 0 eV": 1.67, "−0.3 to 0 eV": 1.13, "0 to 0.3 eV": 0.8, "0 to 1.5 eV": 0.78}, "shares_at_the_fermi_level_percent": {"Ni 3d": 63, "Co 3d": 23, "Cu 3d": 3, "the rest": 12}, "states_at_the_fermi_level_per_eV_per_atom_of_its_element": {"Co 3d": 0.8, "Ni 3d": 0.87, "Cu 3d": 0.19}}, "structure": {"cell": {"a": 2.428, "b": 7.699, "c": 9.272}, "sites": [["Co", "4i", 0, 0, 0.2549], ["Ni", "2a", 0, 0, 0], ["Ni", "8l", 0, 0.2667, 0.3708], ["Cu", "2d", 0.5, 0, 0.5]], "relaxed_in": "r²SCAN", "starting_structure": "a calculated one from the Alexandria database"}, "ground_state": {"method": "r²SCAN", "program": "our DFT code", "energy_above_hull_meV_per_atom": 109, "magnetic_order": "ferromagnetic"}, "notes_on_the_results": {"notes": ["Within 1.5 eV of the Fermi level the density of states, per eV and atom and averaged over about 0.1 eV, is highest (3.09) at −1.40 eV. Within 1.5 eV of the Fermi level it is lowest (0.34) at the upper end of that range."]}, "run_times": {"this_property": ["Our DFT code, r²SCAN single point with density of states (8 atoms, 15×15×15 k-mesh, 28×28×28 k-mesh for the density of states, spin-polarised): 9.1 min on 16 vCPUs (Intel Xeon)."]}}